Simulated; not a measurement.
{"formula": "C10H10N12O2Zn", "space_group": "P2_1/c", "property": "orbital make-up of the electronic states", "method": {"name": "r²SCAN+rVV10, with Löwdin's projections of the states", "program": "our DFT code", "known_error": "In our tests on 61 crystals, our DFT code and VASP agreed within 0.05 eV on a centre and 1 point on a share nine times in ten, but another choice of orbitals often changes a share by 10 to 60% of itself, and typically moves a centre by 0.1 eV, or by 0.3 for an early metal's d and 0.7 for a metal's p."}, "notes": ["Our DFT code projects the states on free atoms' orbitals, made orthogonal by Löwdin's method, and our own script averages over energy, so counts and shares are approximate.", "A shell's centre is the mean energy of the middle 80% of its filled states, over all its element's atoms, and its marks are the means around their 10% and 90% points. Its count includes its share of the bonds, so a formally empty shell has one too.", "In our tests against measurement (in arXiv:1505.05245 and arXiv:2007.11150), r²SCAN put the d states of Zn and Cd 1.6 to 3.2 eV too high.", "Energies are from the valence-band top, and states are counted down to −12 eV, or −17 for Zn 3d. A shell may have gaps between its marks, so its centre is a mean and needn't be a level. Weight in a distant band can pull a mark far out, and the centre too.", "The shares of the highest filled and the lowest empty state are means over any states that are degenerate with them. Those within 0.3 eV can differ, since a flatter band nearby can outweigh that state.", "The rest of the states lies in shells that aren't named, such as most elements' outer s, or in no orbital, as between the atoms. Most metals' empty p shells aren't projected on, so their neighbours' counts and shares take in part of that weight.", "The remaining notes are on the crystal's structure and ground state.", "In a crystal of molecules, the gap in r²SCAN+rVV10 was typically 35 to 45% narrower than by G₀W₀ in our tests."], "caution": "Some of these results are doubtful; see the notes after them.", "structure": {"cell": {"a": 6.092, "b": 11.284, "c": 10.422, "beta": 108.44}, "sites": [["Zn", "2a", 0, 0, 0], ["C", "4e", 0.0411, 0.2451, 0.5698], ["C", "4e", 0.1094, 0.1266, 0.5858], ["C", "4e", 0.1255, 0.7048, 0.3725], ["C", "4e", 0.2809, 0.2237, 0.9433], ["C", "4e", 0.3472, 0.1577, 0.4595], ["O", "4e", 0.2495, 0.5241, 0.6882], ["N", "4e", 0.1292, 0.18, -0.0011], ["N", "4e", 0.1956, 0.5923, 0.3938], ["N", "4e", 0.2256, 0.7415, 0.7914], ["N", "4e", 0.2621, 0.083, 0.5313], ["N", "4e", 0.3411, 0.577, 0.3228], ["N", "4e", 0.359, 0.6765, 0.2617], ["H", "4e", 0.037, 0.0667, 0.6433], ["H", "4e", 0.2489, 0.6033, 0.7299], ["H", "4e", 0.352, 0.1629, 0.8861], ["H", "4e", 0.4075, 0.5058, 0.6894], ["H", "4e", 0.4709, 0.1229, 0.414]], "relaxed_in": "r²SCAN+rVV10", "starting_structure": "a measured one from the Crystallography Open Database"}, "values": {"filled_shells": {"Zn 3d": {"electrons_per_atom": 10.0, "centre_eV": -4.15, "lower_mark_eV": -5.3, "upper_mark_eV": -2.1}, "C 2p": {"electrons_per_atom": 2.6, "centre_eV": -5.54, "lower_mark_eV": -10.9, "upper_mark_eV": -1.0}, "O 2p": {"electrons_per_atom": 5.1, "centre_eV": -3.89, "lower_mark_eV": -7.6, "upper_mark_eV": -1.1}, "N 2p": {"electrons_per_atom": 3.4, "centre_eV": -4.04, "lower_mark_eV": -9.9, "upper_mark_eV": -0.9}, "H 1s": {"electrons_per_atom": 0.6, "centre_eV": -6.2, "lower_mark_eV": -9.8, "upper_mark_eV": -3.2}}, "shares_within_0.3_eV_of_the_valence_band_top_percent": {"N 2p": 53, "C 2p": 18, "Zn 3d": 6, "H 1s": 5, "O 2p": 3, "the rest": 14}, "shares_within_0.3_eV_of_the_conduction_band_bottom_percent": {"N 2p": 58, "C 2p": 38, "the rest": 4}, "shares_of_the_highest_filled_state_percent": {"N 2p": 54, "C 2p": 18, "Zn 3d": 6, "H 1s": 4, "O 2p": 3, "the rest": 15}, "shares_of_the_lowest_empty_state_percent": {"N 2p": 59, "C 2p": 36, "H 1s": 1, "the rest": 4}}, "ground_state": {"method": "r²SCAN+rVV10", "program": "our DFT code", "energy_above_hull_meV_per_atom": 248, "magnetic_order": "none"}, "notes_on_the_results": {"notes": ["What a shell has below the lowest energy that is counted, as in the 2s bands of N, O and F, is left out, so its count can be short. That limit may run through a band here, so the marks and centres of C 2p may depend on it.", "The remaining notes are on the crystal's structure and ground state.", "Its volume ends 5% smaller than in the measured structure from which it began. The calculation leaves out thermal and zero-point expansion."]}, "run_times": {"this_property": ["Our DFT code, r²SCAN+rVV10 single point with density of states (70 atoms, 45 k-points, 300-point k-mesh for the density of states): 3.7 min on 16 vCPUs (Intel Xeon)."]}}